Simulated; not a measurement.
{"formula": "Tl2ThSe3", "space_group": "C2/m", "property": "electric field gradients and quadrupole couplings", "method": {"name": "r²SCAN+rVV10", "program": "dft", "known_error": "In our tests on 74 crystals, 83 quadrupole couplings of various elements lay typically 10% from the measured ones, and within 25% four times in five, though small ones can be far off."}, "notes": ["The gradients are for atoms at rest. Vzz is the tensor's principal value of largest size. A coupling is the size of eQVzz/h, for the isotope's tabulated quadrupole moment Q (Stone, IAEA, INDC(NDS)-0833, 2021). A site's number counts its element's sites in the structure's order.", "Spin–orbit coupling is left out, which can move the gradients at and beside Tl and Th. In our tests it moved some heavy elements' by next to nothing, and Bi's in Bi₂Se₃ by over half.", "The remaining notes are on the crystal's structure and ground state.", "The gap in r²SCAN+rVV10 is typically 20 to 30% too narrow, by our tests.", "With spin–orbit coupling a gap in r²SCAN+rVV10 is usually too narrow, so it needn't be nearer the real one than the gap without."], "caution": "Some of these results are doubtful; see the notes after them.", "values": {"sites": {"Tl1": {"Vzz_1e21_V_per_m2": -15.8, "asymmetry": 0.09}, "Tl2": {"Vzz_1e21_V_per_m2": 5.58, "asymmetry": 0.99}, "Tl3": {"Vzz_1e21_V_per_m2": 8.92, "asymmetry": 0.52}, "Th": {"Vzz_1e21_V_per_m2": -3.21, "asymmetry": 0.04, "Vzz_axis": "at 53° to its shortest bond (to Se)", "isotope": "229Th", "quadrupole_coupling_size_MHz": 241, "highest_NQR_line_MHz": 72.3}, "Se1": {"Vzz_1e21_V_per_m2": 5.86, "asymmetry": 0.6}, "Se2": {"Vzz_1e21_V_per_m2": 5.14, "asymmetry": 0.88}}}, "structure": {"cell": {"a": 7.654, "b": 13.019, "c": 7.952, "beta": 107.73}, "sites": [["Tl", "2a", 0, 0, 0], ["Tl", "2d", 0, 0.5, 0.5], ["Tl", "4g", 0, 0.3472, 0], ["Th", "4h", 0, 0.1687, 0.5], ["Se", "4i", 0.2025, 0, 0.7075], ["Se", "8j", 0.2397, 0.185, 0.2758]], "relaxed_in": "r²SCAN+rVV10", "starting_structure": "a calculated one from the Alexandria database"}, "ground_state": {"method": "r²SCAN+rVV10", "program": "dft", "energy_above_hull_meV_per_atom": 0, "magnetic_order": "none"}, "notes_on_the_results": {"notes": ["We haven't compared a gradient at Tl1, Tl2, Tl3 and Th with measurement, so the known error doesn't cover it.", "Where the asymmetry is near 1, Vzz's sign and axis say little."]}, "run_times": {"this_property": ["r²SCAN+rVV10 single point with electric field gradients (12 atoms, 96 k-points): 29 s on 16 vCPUs (Intel Xeon)."]}}